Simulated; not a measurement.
{"formula": "C13H11N7O3", "space_group": "P2/c", "property": "relaxed structure and formation energy", "method": {"name": "r²SCAN+rVV10", "program": "dft", "known_error": "On molecular and organic crystals with hydrogen in our tests, none with a Hubbard U, it put 14 formation energies 0.1 eV per atom below their measured enthalpies, and made volumes 5% too small, on average. Its competing phases and elements may have used any of our builds. Put on one zero, their energies agreed within 0.13 meV per atom in nine of ten, but about one magnetic run in fifty ended in another state."}, "notes": ["The hull is built from a list of measured and predicted phases of these elements, in the same method. Most of those were relaxed by a learned potential and then loosely by DFT, which in a few left the potential's cell as it was.", "The formation energy leaves out zero-point energy, which matters with so much hydrogen, and in our tests those of compounds rich in N–H bonds lay 0.06 to 0.19 eV per atom below their measured enthalpies.", "The cohesive energy is relative to free atoms, and not to free molecules.", "An organic compound can lie far above the hull and still keep, since its bonds change only over high barriers.", "The groups are judged by their atoms' distances, and leave out bonds to metals.", "A label such as C1 counts that element's sites, in the structure's order.", "The formation energy is relative to graphite, H₂ molecules, O₂ molecules and N₂ molecules.", "Our list of phases has no other structure of this formula, so none was compared."], "caution": "Some of these results are doubtful; see the notes after them.", "values": {"formation_energy_eV_per_atom": -0.179, "energy_above_hull_meV_per_atom": 212, "cohesive_energy_eV_per_atom": 5.12, "band_gap_eV": 1.97, "gap_is_direct": false, "least_direct_gap_eV": 1.98, "density_g_per_cm3": 1.56, "volume_Å3_per_atom": 9.81, "magnetic_order": "none", "covalent_groups_of_non_metals_per_formula_unit": {"C3H3N3O3": 1, "C10H8N4": 1}, "dimensions_of_bonding": 0, "is_polar": false, "nearest_neighbours_Å": {"H–N": 1.02, "C–H": 1.08, "C–O": 1.22, "N–N": 1.25, "C–N": 1.34, "C–C": 1.39}, "neighbours": {"C1 and C2": "1 O at 1.22 Å and 2 N at 1.37 Å", "C3": "2 C at 1.39 and 1.40 Å and 1 N at 1.41 Å", "C4 and C5": "1 H at 1.08 Å and 2 C at 1.39 to 1.40 Å (C–C–C 118 to 119°)", "C6 and C7": "1 H at 1.08 to 1.09 Å, 1 N at 1.34 Å and 1 C at 1.39 Å (N–C–C 123°)", "H1": "1 N at 1.02 Å, facing 1 O at 1.77 Å (N–H···O 180°)", "H2, H3, H5 and H6": "1 C at 1.08 to 1.09 Å", "H4": "1 N at 1.05 Å, facing 1 N at 1.78 Å (N–H···N 168°)", "O1 and O2": "1 C at 1.22 Å", "N1 and N3": "1 H at 1.02 to 1.05 Å and 2 C at 1.37 Å (C–N–C 125°)", "N2": "1 N at 1.25 Å and 1 C at 1.41 Å (N–N–C 114°)", "N4": "2 C at 1.34 Å (119° apart)"}, "lowest_mixture_of_other_formulas": [{"formula": "NH4CH2O2N", "space_group": "Ibam", "share_of_atoms": 0.485, "formation_energy_eV_per_atom": -0.731, "structure_is_from": "the Materials Project"}, {"formula": "C", "share_of_atoms": 0.309}, {"formula": "C3H6N6", "space_group": "P2_1/c", "share_of_atoms": 0.147, "formation_energy_eV_per_atom": -0.23}, {"formula": "N2", "space_group": "P4_2/mnm", "share_of_atoms": 0.059, "formation_energy_eV_per_atom": -0.047, "structure_is_from": "the Materials Project"}], "energy_above_that_mixture_meV_per_atom": 212}, "structure": {"cell": {"a": 4.511, "b": 6.756, "c": 22.581, "beta": 104.15}, "sites": [["C", "2e", 0, 0.2607, 0.25], ["C", "4g", 0.1426, 0.4276, 0.7108], ["C", "4g", 0.2004, 0.123, 0.4528], ["C", "4g", 0.2668, 0.0199, 0.9134], ["C", "4g", 0.2999, 0.3167, 0.449], ["C", "4g", 0.4349, 0.0374, 0.3725], ["C", "4g", 0.4662, 0.3599, 0.4065], ["H", "2e", 0, 0.8182, 0.25], ["H", "4g", 0.1857, 0.1703, 0.9143], ["H", "4g", 0.2442, 0.4299, 0.4785], ["H", "4g", 0.2522, 0.2966, 0.1839], ["H", "4g", 0.4515, 0.5084, 0.0988], ["H", "4g", 0.4965, 0.0687, 0.8416], ["O", "2e", 0, 0.08, 0.25], ["O", "4g", 0.2644, 0.3384, 0.6761], ["N", "2e", 0, 0.6667, 0.25], ["N", "4g", 0.0354, 0.0888, 0.4976], ["N", "4g", 0.1394, 0.3692, 0.2132], ["N", "4g", 0.4667, 0.2232, 0.131]], "relaxed_in": "r²SCAN+rVV10", "before_relaxation": {"source": "a measured one from the Crystallography Open Database", "space_group": "P2/c", "cell": {"a": 4.683, "b": 6.799, "c": 23.173, "beta": 101.43}, "sites": [["C", "2e", 0, 0.2419, 0.25], ["C", "4g", 0.1373, 0.4465, 0.7106], ["C", "4g", 0.2008, 0.1068, 0.4507], ["C", "4g", 0.2724, 0.0338, 0.9141], ["C", "4g", 0.2962, 0.2973, 0.4459], ["C", "4g", 0.4401, 0.0192, 0.3729], ["C", "4g", 0.4594, 0.3348, 0.4052], ["H", "2e", 0, 0.7706, 0.25], ["H", "4g", 0.2105, 0.163, 0.9164], ["H", "4g", 0.2495, 0.3967, 0.47], ["H", "4g", 0.2633, 0.3117, 0.1876], ["H", "4g", 0.4764, 0.4633, 0.0976], ["H", "4g", 0.4864, 0.0765, 0.8476], ["O", "2e", 0, 0.0638, 0.25], ["O", "4g", 0.2582, 0.3602, 0.6769], ["N", "2e", 0, 0.6441, 0.25], ["N", "4g", 0.0237, 0.0822, 0.4977], ["N", "4g", 0.1369, 0.3511, 0.2135], ["N", "4g", 0.4644, 0.2014, 0.1313]]}}, "measured": ["Measured at an unlisted temperature: a = 4.683 Å, b = 6.799 Å, c = 23.173 Å and β = 101.43° (Ravat et al., Crystal Growth & Design, 2015; COD 4513107). The relaxed volume is 7.7% smaller. In the measured cell, the relaxed fractional coordinates put every atom but H within 0.18 Å of its measured place, and every H within 0.34 Å. A measured place of H is often rough, above all where it was found with X-rays, which hardly see H and put it too near the atom that it is bonded to. One N atom's nearest N in the measured crystal lies at 1.15 Å, and in the relaxed one those two lie 1.25 Å apart. One C atom's nearest N in the measured crystal lies at 1.50 Å, and in the relaxed one those two lie 1.41 Å apart. Either the calculation or the measurement may be at fault, since published coordinates are often much less sure than the cell."], "notes_on_the_results": {"notes": ["DFT reaches this structure both by itself and after a learned potential has taken the relaxation's first steps. No distortion of lower symmetry was looked for, except any that an order of spins or orbitals brings, so the crystal may be unstable against one.", "Its volume ends 8% smaller than in the measured structure from which it began. The calculation leaves out thermal and zero-point expansion.", "The strongest bonds, judged by their lengths, form separate C₁₀H₈N₄ and C₃H₃O₃N₃ groups, and the shortest contact between those is H–O at 1.77 Å. That joins two of one kind of part, and not parts of different kinds. Between atoms other than H it is O–N at 2.79 Å.", "No moments survive from a start with parallel spins.", "The band gap is indirect, from a point near k = (0.3, 0.5, −0.3) to the zone-boundary point k = (0.5, 0.5, −1). The least direct gap lies at the zone-boundary point k = (0.5, 0.5, −1). Here k is in the reciprocal axes of the conventional cell.", "In our tests on crystals of molecules, so narrow a gap in r²SCAN+rVV10 was typically 25 to 40% narrower than HSE06's, which may itself be too narrow."]}, "run_times": {"relaxation_and_ground_state": ["The learned potential PET-MAD, first guess at the structure, which DFT may not use (68 atoms): 17 s on 4 vCPUs (Intel Xeon).", "r²SCAN+rVV10 single point, 2 runs (68 atoms, 18 k-points, spin-polarised): 13 to 17 s each on 16 vCPUs.", "r²SCAN+rVV10 relaxation, 5 runs (68 atoms): from 17 s (18 k-points, 2 steps) to 57 s (18 k-points, 13 steps) on 16 vCPUs (Intel Xeon), summing to 3.3 min.", "r²SCAN+rVV10 single point with band energies, 3 runs (68 atoms, 18 k-points): from 12 s (bands at 10 k-points) to 32 s (bands at 58 k-points) on 16 vCPUs (Intel Xeon), summing to 72 s.", "Together these used 81 vCPU-minutes."]}}